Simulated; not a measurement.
{"formula": "Ho2CuB8O16", "space_group": "Pbam", "property": "band gap", "method": {"name": "HSE06, without phonons or spin–orbit coupling", "program": "our DFT code", "known_error": "In our tests on nine magnetic oxides of copper, HSE06's gap was always wider than the measured one, by 1.4 eV on average."}, "notes": ["The least direct gap is taken within one spin.", "Real 4f levels can lie within the gap, and absorb light below it.", "Excitations within a partly filled d shell can absorb light far below this gap.", "Coordinates of k are in the reciprocal axes of the conventional cell.", "The remaining notes are on the crystal's structure and ground state.", "Ho is calculated as trivalent, with its 4f electrons held in the core, so their moment and levels are left out. Its PAW file is pslibrary's, regenerated with an added f projector that was set by agreement with VASP.", "r²SCAN can choose the wrong magnetic order, or give one to a crystal that really has none."], "caution": "The crystal's structure or ground state is in some doubt; see the notes after the results.", "values": {"band_gap_eV": 4.58, "gap_type": "between opposite spins", "valence_top_at": "Γ", "conduction_bottom_at": "zone-boundary point k = (0, 0.5, 0.5)", "least_direct_gap_eV": 4.69, "least_direct_gap_at": "zone-boundary point k = (0, 0, 0.5)", "sizes_of_the_largest_moments_within_atomic_spheres_μB": {"Cu": 0.78}}, "structure": {"cell": {"a": 6.119, "b": 8.433, "c": 10.179}, "sites": [["Ho", "4e", 0, 0, 0.318], ["Cu", "2a", 0, 0, 0], ["B", "4f", 0, 0.5, 0.3062], ["B", "4h", 0.1161, 0.3166, 0.5], ["B", "8i", 0.1192, 0.6934, 0.1228], ["O", "4g", 0.1489, 0.6261, 0], ["O", "4h", 0.0659, 0.1617, 0.5], ["O", "8i", 0.0645, 0.8458, 0.1398], ["O", "8i", 0.1496, 0.4004, 0.3839], ["O", "8i", 0.154, 0.5946, 0.2299]], "relaxed_in": "r²SCAN", "starting_structure": "a measured one from the Crystallography Open Database"}, "ground_state": {"method": "r²SCAN", "program": "our DFT code", "energy_above_hull_meV_per_atom": 23, "band_gap_eV": 1.81, "magnetic_order_without_4f_moments": "ferromagnetic", "kind_of_order_is_decided_in_this_method": false}, "notes_on_the_results": {"notes": ["The valence top is in the majority spin, and the conduction bottom in the other.", "The remaining notes are on the crystal's structure and ground state.", "The magnetic order is undecided, since the lowest states are too close to rank with confidence.", "The gap depends on the order: in r²SCAN and on the same k-points, another state, with opposed spins and no net moment, has a gap that is 0.09 eV wider."]}, "run_times": {"this_property": ["Our DFT code, HSE06 single point with band energies (54 atoms, 18 k-points, bands at 6 k-points, spin-polarised): 13 min on 32 vCPUs (AMD EPYC)."]}}